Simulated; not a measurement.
{"formula": "(NH4)2Mg(SO4)2·6H2O", "space_group": "P2_1/c", "property": "spin–orbit splittings at the band edges", "method": {"name": "r²SCAN with spin–orbit coupling", "program": "dft", "known_error": "In our tests on 11 semiconductors with no atom heavier than tellurium, r²SCAN's split-off energies were typically 5% under the measured ones (in Carrier and Wei, arXiv:cond-mat/0403409), while its gaps are usually too narrow, and its spin splittings have had only one test against measurement (Sakano et al., arXiv:1205.3005)."}, "notes": ["The bands, and so the gap, were made self-consistent with spin–orbit coupling, with no atom moved.", "The crystal has an inversion, which with time reversal keeps every level twofold, so no band's spins are split.", "Coordinates of k are in the reciprocal axes of the conventional cell.", "The remaining notes are on the crystal's structure and ground state.", "In a crystal of molecules, the gap in r²SCAN+rVV10 was typically 35 to 45% narrower than by G₀W₀ in our tests."], "structure": {"cell": {"a": 5.956, "b": 12.657, "c": 9.328, "beta": 107.76}, "sites": [["N", "4e", 0.3891, 0.1382, 0.6386], ["H", "4e", 0.0304, 0.1815, 0.8618], ["H", "4e", 0.0359, 0.5971, 0.7663], ["H", "4e", 0.1055, 0.1296, 0.2444], ["H", "4e", 0.2437, 0.16, 0.5508], ["H", "4e", 0.3391, 0.0945, 0.2117], ["H", "4e", 0.3339, 0.6452, 0.538], ["H", "4e", 0.3519, 0.5629, 0.4179], ["H", "4e", 0.3545, 0.0679, 0.6838], ["H", "4e", 0.4342, 0.1955, 0.7206], ["H", "4e", 0.5295, 0.1252, 0.5982], ["Mg", "2a", 0, 0, 0], ["S", "4e", 0.2416, 0.6419, 0.0992], ["O", "4e", 0.047, 0.1066, 0.8409], ["O", "4e", 0.0138, 0.6815, 0.1134], ["O", "4e", 0.1701, 0.1067, 0.165], ["O", "4e", 0.2021, 0.5837, 0.9566], ["O", "4e", 0.3135, 0.5699, 0.5119], ["O", "4e", 0.3534, 0.5701, 0.2274], ["O", "4e", 0.4046, 0.7314, 0.1049]], "relaxed_in": "r²SCAN+rVV10", "starting_structure": "a measured one from the Crystallography Open Database"}, "values": {"r²SCAN_gap_without_the_coupling_eV": 6.04, "r²SCAN_gap_with_the_coupling_eV": 6.04, "valence_top_at": "near k = (0.5, 0, −0.17)", "conduction_bottom_at": "Γ", "valence_spin_splitting_meV": 0, "valence_spin_splitting_coefficient_α_eV_Å": 0, "conduction_spin_splitting_meV": 0, "conduction_spin_splitting_coefficient_α_eV_Å": 0}, "ground_state": {"method": "r²SCAN+rVV10", "program": "dft", "energy_above_hull_meV_per_atom": 0, "magnetic_order": "none"}, "notes_on_the_results": {"notes": ["Without the coupling, neither edge is a threefold level that lies clear of the other bands, so no split-off energy is given.", "The remaining notes are on the crystal's structure and ground state.", "Its volume ends 5% smaller than in the measured structure from which it began. The calculation leaves out thermal and zero-point expansion."]}, "run_times": {"this_property": ["r²SCAN single point, 2 runs (78 atoms): 31 s (20 k-points) and 44 s (60 k-points) on 16 vCPUs (Intel Xeon).", "r²SCAN single point with band energies, 2 runs (78 atoms, 20 k-points): 30 s (bands at 22 k-points) and 70 s (bands at 72 k-points) on 16 vCPUs (Intel Xeon).", "r²SCAN+SOC single point with band energies (78 atoms, 20 k-points, with a search for the band edges over many further k-points): 67 s on 16 vCPUs (Intel Xeon).", "Together these used 65 vCPU-minutes."]}}